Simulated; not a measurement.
{"material": "amorphous Ta₀.₇Sm₀.₃O₂.₂ on 4H-SiC", "family": "amorphous insulators on GaN and silicon carbide", "design": {"channel": "4H-SiC", "host": "Ta", "guest": "Sm", "share": 0.3, "nitrogen": 0}, "what": "one periodic stack of amorphous Ta₀.₇Sm₀.₃O₂.₂ and 4H-SiC(0001), with two interfaces", "formula": "Sm9Ta21C120H24O78Si120", "method": "Quenched from the melt with the learned potential PET-MAD, and partly relaxed in r²SCAN (our DFT code) with the channel's inner planes held. The barriers use this stack's line-up, HSE06 edges for the channel, and dielectric-dependent PBE0 edges for the vibrating glass. The channel is two mirrored halves, whose backs are capped with hydrogen and face each other across a gap.", "check_against_measurements": {"summary": "Barriers for holes were compared with 18 photoemission values from three groups, mostly of simple oxides on GaN. A change of insulator within one group's values was 0.63 eV off, against 1.03 eV for predicting no change, but among the metal oxides alone it was hardly better than predicting no change. Barriers for electrons failed the same check (1.6 eV off, no better than no change), and oxynitrides, the interface's own dipole and the other properties are unchecked.", "properties": {"barrier for holes": {"bar": "missed, with an error in a change of 0.63 eV, where 0.5 was allowed and predicting no change gives 1.03", "least_change_taken_as_resolved": "0.65 eV"}}, "failed": {"barrier for electrons": "an error in a change of 1.63 eV, against a bar of 0.50 and 1.60 for predicting no change"}}, "known_limit": "Against 12 measured cases on GaN and SiC, ten of this method's conduction edges were within about 0.8 eV, as often high as low. MgO's was about 3 eV too low, and that of an oxide of Al and Ti 1.5 eV too high. So a change in the barrier for electrons between insulators was no better than predicting none. Where our DFT code holds a lanthanide's 4f shell in the core, it uses pslibrary's PAW files with an added f projector. That projector was set by agreement with VASP, so a repeat in VASP isn't wholly independent.", "caveats": ["The learned potential treated Sm as Y. DFT has Sm with its 4f shell in the core, so the edges leave out any 4f levels.", "By our own rule, a cell is partly crystallised if its cations' strongest Bragg peak is over half a perfect crystal's. Glassy ones have 0.15 to 0.4 of it, and some lie between.", "The hybrid's gaps of these glasses can miss those of real films by about 2 eV either way. Silica's is 9.9 eV against a measured 8.9 (Afanas'ev and Stesmans, 2000), and MgO's barriers on GaN are 2.3 eV for holes and 0.1 for electrons, against a measured 1.2 and 2.8 (Supardan and colleagues, 2019)."], "quench_ps": 13.8, "partly_crystallised": false, "strongest_bragg_peak_of_the_cations": 0.258, "barriers_ev": {"electrons": 0.118, "holes": 2.461}, "r2scan_gap_at_one_k_point_ev": 2.179, "largest_force_left_ev_angstrom": 0.46, "structure_from_learned_potential": {"lattice_angstrom": [[9.228, 5.328, 0.0], [-9.228, 5.328, 0.0], [0.0, 0.0, 45.933]], "sites_fractional": [["Si", 0.0066, 0.5013, 0.5978], ["Si", 0.1666, 0.834, 0.5991], ["Si", 0.0037, 0.0036, 0.5963], ["Si", 0.1686, 0.3345, 0.5944], ["Si", 0.3328, 0.6675, 0.5957], ["Si", 0.3345, 0.1723, 0.5965], ["Si", 0.5043, 0.5088, 0.5973], ["Si", 0.6692, 0.8336, 0.5951], ["Si", 0.505, 0.0029, 0.5982], ["Si", 0.6636, 0.3327, 0.598], ["Si", 0.8361, 0.6681, 0.5982], ["Si", 0.8326, 0.1653, 0.5966], ["C", 0.1675, 0.6692, 0.5828], ["C", 0.336, 0.0031, 0.5851], ["C", 0.1691, 0.1686, 0.582], ["C", 0.3356, 0.5021, 0.5823], ["C", 0.501, 0.8353, 0.5832], ["C", 0.5012, 0.3385, 0.5836], ["C", 0.6705, 0.6681, 0.5825], ["C", 0.8358, 0.0014, 0.5827], ["C", 0.6676, 0.1688, 0.5833], ["C", 0.835, 0.4986, 0.5849], ["C", 0.0019, 0.8355, 0.5836], ["C", 0.0001, 0.3328, 0.5831], ["Si", 0.1664, 0.6673, 0.5421], ["Si", 0.3337, 0.0002, 0.5428], ["Si", 0.1672, 0.1667, 0.5413], ["Si", 0.3341, 0.5005, 0.5416], ["Si", 0.4998, 0.8339, 0.542], ["Si", 0.5004, 0.3345, 0.5422], ["Si", 0.6675, 0.6666, 0.5418], ["Si", 0.8339, 0.0001, 0.5417], ["Si", 0.6667, 0.1672, 0.5422], ["Si", 0.8336, 0.4995, 0.5429], ["Si", 0.0002, 0.8334, 0.5425], ["Si", 0.9995, 0.3334, 0.5419], ["C", 0.1667, 0.5, 0.5282], ["C", 0.3333, 0.8333, 0.5282], ["C", 0.1667, 1.0, 0.5282], ["C", 0.3333, 0.3333, 0.5282], ["C", 0.5, 0.6667, 0.5282], ["C", 0.5, 0.1667, 0.5282], ["C", 0.6667, 0.5, 0.5282], ["C", 0.8333, 0.8333, 0.5282], ["C", 0.6667, 1.0, 0.5282], ["C", 0.8333, 0.3333, 0.5282], ["C", 0.0, 0.6667, 0.5282], ["C", 0.0, 0.1667, 0.5282], ["Si", 0.1667, 0.5, 0.487], ["Si", 0.3333, 0.8333, 0.487], ["Si", 0.1667, 1.0, 0.487], ["Si", 0.3333, 0.3333, 0.487], ["Si", 0.5, 0.6667, 0.487], ["Si", 0.5, 0.1667, 0.487], ["Si", 0.6667, 0.5, 0.487], ["Si", 0.8333, 0.8333, 0.487], ["Si", 0.6667, 1.0, 0.487], ["Si", 0.8333, 0.3333, 0.487], ["Si", 0.0, 0.6667, 0.487], ["Si", 0.0, 0.1667, 0.487], ["C", 0.1667, 0.6667, 0.4732], ["C", 0.3333, 0.0, 0.4732], ["C", 0.1667, 0.1667, 0.4732], ["C", 0.3333, 0.5, 0.4732], ["C", 0.5, 0.8333, 0.4732], ["C", 0.5, 0.3333, 0.4732], ["C", 0.6667, 0.6667, 0.4732], ["C", 0.8333, 0.0, 0.4732], ["C", 0.6667, 0.1667, 0.4732], ["C", 0.8333, 0.5, 0.4732], ["C", 0.0, 0.8333, 0.4732], ["C", 0.0, 0.3333, 0.4732], ["Si", 0.1667, 0.6667, 0.4322], ["Si", 0.3333, 0.0, 0.4322], ["Si", 0.1667, 0.1667, 0.4322], ["Si", 0.3333, 0.5, 0.4322], ["Si", 0.5, 0.8333, 0.4322], ["Si", 0.5, 0.3333, 0.4322], ["Si", 0.6667, 0.6667, 0.4322], ["Si", 0.8333, 0.0, 0.4322], ["Si", 0.6667, 0.1667, 0.4322], ["Si", 0.8333, 0.5, 0.4322], ["Si", 0.0, 0.8333, 0.4322], ["Si", 0.0, 0.3333, 0.4322], ["C", 1.0, 0.5, 0.4186], ["C", 0.1667, 0.8333, 0.4186], ["C", 0.0, 0.0, 0.4186], ["C", 0.1667, 0.3333, 0.4186], ["C", 0.3333, 0.6667, 0.4186], ["C", 0.3333, 0.1667, 0.4186], ["C", 0.5, 0.5, 0.4186], ["C", 0.6667, 0.8333, 0.4186], ["C", 0.5, 1.0, 0.4186], ["C", 0.6667, 0.3333, 0.4186], ["C", 0.8333, 0.6667, 0.4186], ["C", 0.8333, 0.1667, 0.4186], ["Si", 1.0, 0.5, 0.3773], ["Si", 0.1667, 0.8333, 0.3773], ["Si", 0.0, 0.0, 0.3773], ["Si", 0.1667, 0.3333, 0.3773], ["Si", 0.3333, 0.6667, 0.3773], ["Si", 0.3333, 0.1667, 0.3773], ["Si", 0.5, 0.5, 0.3773], ["Si", 0.6667, 0.8333, 0.3773], ["Si", 0.5, 1.0, 0.3773], ["Si", 0.6667, 0.3333, 0.3773], ["Si", 0.8333, 0.6667, 0.3773], ["Si", 0.8333, 0.1667, 0.3773], ["C", 0.1667, 0.6667, 0.3636], ["C", 0.3333, 0.0, 0.3636], ["C", 0.1667, 0.1667, 0.3636], ["C", 0.3333, 0.5, 0.3636], ["C", 0.5, 0.8333, 0.3636], ["C", 0.5, 0.3333, 0.3636], ["C", 0.6667, 0.6667, 0.3636], ["C", 0.8333, 0.0, 0.3636], ["C", 0.6667, 0.1667, 0.3636], ["C", 0.8333, 0.5, 0.3636], ["C", 0.0, 0.8333, 0.3636], ["C", 0.0, 0.3333, 0.3636], ["H", 0.1667, 0.6667, 0.3403], ["H", 0.3333, 0.0, 0.3403], ["H", 0.1667, 0.1667, 0.3403], ["H", 0.3333, 0.5, 0.3403], ["H", 0.5, 0.8333, 0.3403], ["H", 0.5, 0.3333, 0.3403], ["H", 0.6667, 0.6667, 0.3403], ["H", 0.8333, 0.0, 0.3403], ["H", 0.6667, 0.1667, 0.3403], ["H", 0.8333, 0.5, 0.3403], ["H", 0.0, 0.8333, 0.3403], ["H", 0.0, 0.3333, 0.3403], ["Si", 0.9949, 0.4995, 0.9985], ["Si", 0.1646, 0.8378, 0.0], ["Si", 0.9989, 0.003, 0.9996], ["Si", 0.1643, 0.3387, 0.0001], ["Si", 0.3323, 0.6679, 0.9989], ["Si", 0.3366, 0.1755, 1.0], ["Si", 0.5021, 0.5045, 0.0003], ["Si", 0.6644, 0.835, 0.9981], ["Si", 0.4945, 0.9998, 0.0026], ["Si", 0.663, 0.3314, 0.0017], ["Si", 0.837, 0.6736, 0.9993], ["Si", 0.8244, 0.1638, 0.9995], ["C", 0.1633, 0.6671, 0.0121], ["C", 0.3298, 0.0042, 0.014], ["C", 0.166, 0.1699, 0.0129], ["C", 0.334, 0.5025, 0.0135], ["C", 0.4986, 0.8338, 0.0136], ["C", 0.5009, 0.338, 0.0145], ["C", 0.6681, 0.6708, 0.0128], ["C", 0.8315, 0.001, 0.0128], ["C", 0.6635, 0.1669, 0.015], ["C", 0.831, 0.5019, 0.0127], ["C", 0.9997, 0.8381, 0.0142], ["C", 0.9938, 0.3332, 0.0128], ["Si", 0.1659, 0.6664, 0.0541], ["Si", 0.3322, 0.0007, 0.055], ["Si", 0.1665, 0.1668, 0.0545], ["Si", 0.3338, 0.5006, 0.0546], ["Si", 0.5, 0.8329, 0.0546], ["Si", 0.5, 0.3342, 0.0553], ["Si", 0.667, 0.6677, 0.0544], ["Si", 0.8329, 1.0, 0.0543], ["Si", 0.6666, 0.1668, 0.0555], ["Si", 0.8333, 0.5007, 0.0545], ["Si", 0.9999, 0.8344, 0.0549], ["Si", 0.9987, 0.3334, 0.0544], ["C", 0.1667, 0.5, 0.0684], ["C", 0.3333, 0.8333, 0.0684], ["C", 0.1667, 1.0, 0.0684], ["C", 0.3333, 0.3333, 0.0684], ["C", 0.5, 0.6667, 0.0684], ["C", 0.5, 0.1667, 0.0684], ["C", 0.6667, 0.5, 0.0684], ["C", 0.8333, 0.8333, 0.0684], ["C", 0.6667, 1.0, 0.0684], ["C", 0.8333, 0.3333, 0.0684], ["C", 0.0, 0.6667, 0.0684], ["C", 0.0, 0.1667, 0.0684], ["Si", 0.1667, 0.5, 0.1096], ["Si", 0.3333, 0.8333, 0.1096], ["Si", 0.1667, 1.0, 0.1096], ["Si", 0.3333, 0.3333, 0.1096], ["Si", 0.5, 0.6667, 0.1096], ["Si", 0.5, 0.1667, 0.1096], ["Si", 0.6667, 0.5, 0.1096], ["Si", 0.8333, 0.8333, 0.1096], ["Si", 0.6667, 1.0, 0.1096], ["Si", 0.8333, 0.3333, 0.1096], ["Si", 0.0, 0.6667, 0.1096], ["Si", 0.0, 0.1667, 0.1096], ["C", 0.1667, 0.6667, 0.1234], ["C", 0.3333, 0.0, 0.1234], ["C", 0.1667, 0.1667, 0.1234], ["C", 0.3333, 0.5, 0.1234], ["C", 0.5, 0.8333, 0.1234], ["C", 0.5, 0.3333, 0.1234], ["C", 0.6667, 0.6667, 0.1234], ["C", 0.8333, 0.0, 0.1234], ["C", 0.6667, 0.1667, 0.1234], ["C", 0.8333, 0.5, 0.1234], ["C", 0.0, 0.8333, 0.1234], ["C", 0.0, 0.3333, 0.1234], ["Si", 0.1667, 0.6667, 0.1645], ["Si", 0.3333, 0.0, 0.1645], ["Si", 0.1667, 0.1667, 0.1645], ["Si", 0.3333, 0.5, 0.1645], ["Si", 0.5, 0.8333, 0.1645], ["Si", 0.5, 0.3333, 0.1645], ["Si", 0.6667, 0.6667, 0.1645], ["Si", 0.8333, 0.0, 0.1645], ["Si", 0.6667, 0.1667, 0.1645], ["Si", 0.8333, 0.5, 0.1645], ["Si", 0.0, 0.8333, 0.1645], ["Si", 0.0, 0.3333, 0.1645], ["C", 1.0, 0.5, 0.178], ["C", 0.1667, 0.8333, 0.178], ["C", 0.0, 0.0, 0.178], ["C", 0.1667, 0.3333, 0.178], ["C", 0.3333, 0.6667, 0.178], ["C", 0.3333, 0.1667, 0.178], ["C", 0.5, 0.5, 0.178], ["C", 0.6667, 0.8333, 0.178], ["C", 0.5, 1.0, 0.178], ["C", 0.6667, 0.3333, 0.178], ["C", 0.8333, 0.6667, 0.178], ["C", 0.8333, 0.1667, 0.178], ["Si", 1.0, 0.5, 0.2193], ["Si", 0.1667, 0.8333, 0.2193], ["Si", 0.0, 0.0, 0.2193], ["Si", 0.1667, 0.3333, 0.2193], ["Si", 0.3333, 0.6667, 0.2193], ["Si", 0.3333, 0.1667, 0.2193], ["Si", 0.5, 0.5, 0.2193], ["Si", 0.6667, 0.8333, 0.2193], ["Si", 0.5, 1.0, 0.2193], ["Si", 0.6667, 0.3333, 0.2193], ["Si", 0.8333, 0.6667, 0.2193], ["Si", 0.8333, 0.1667, 0.2193], ["C", 0.1667, 0.6667, 0.233], ["C", 0.3333, 0.0, 0.233], ["C", 0.1667, 0.1667, 0.233], ["C", 0.3333, 0.5, 0.233], ["C", 0.5, 0.8333, 0.233], ["C", 0.5, 0.3333, 0.233], ["C", 0.6667, 0.6667, 0.233], ["C", 0.8333, 0.0, 0.233], ["C", 0.6667, 0.1667, 0.233], ["C", 0.8333, 0.5, 0.233], ["C", 0.0, 0.8333, 0.233], ["C", 0.0, 0.3333, 0.233], ["H", 0.1667, 0.6667, 0.2563], ["H", 0.3333, 0.0, 0.2563], ["H", 0.1667, 0.1667, 0.2563], ["H", 0.3333, 0.5, 0.2563], ["H", 0.5, 0.8333, 0.2563], ["H", 0.5, 0.3333, 0.2563], ["H", 0.6667, 0.6667, 0.2563], ["H", 0.8333, 0.0, 0.2563], ["H", 0.6667, 0.1667, 0.2563], ["H", 0.8333, 0.5, 0.2563], ["H", 0.0, 0.8333, 0.2563], ["H", 0.0, 0.3333, 0.2563], ["O", 0.3864, 0.601, 0.6796], ["Ta", 0.291, 0.7422, 0.8608], ["Ta", 0.4029, 0.4536, 0.8645], ["O", 0.6479, 0.3125, 0.9654], ["O", 0.7507, 0.959, 0.8743], ["O", 0.3275, 0.6513, 0.6311], ["O", 0.3009, 0.9189, 0.8045], ["O", 0.0201, 0.0432, 0.6894], ["Ta", 0.7868, 0.0412, 0.838], ["O", 0.4917, 0.1802, 0.9169], ["O", 0.0205, 0.8829, 0.8566], ["O", 0.1571, 0.0054, 0.9155], ["O", 0.8393, 0.665, 0.6331], ["O", 0.1603, 0.0457, 0.8078], ["Ta", 0.608, 0.4389, 0.8186], ["Ta", 0.9016, 0.4761, 0.9242], ["O", 0.4324, 0.4909, 0.8244], ["Ta", 0.115, 0.9976, 0.7211], ["O", 0.823, 0.4819, 0.6996], ["O", 0.5921, 0.3505, 0.7411], ["O", 0.8197, 0.149, 0.6321], ["Ta", 0.6585, 0.5343, 0.7188], ["O", 0.8239, 0.9083, 0.821], ["O", 0.567, 0.1374, 0.6844], ["Ta", 0.1096, 0.8454, 0.8262], ["O", 0.4338, 0.7834, 0.8325], ["O", 0.6636, 0.834, 0.9625], ["O", 0.4633, 0.2554, 0.7934], ["O", 0.6261, 0.8905, 0.6797], ["O", 0.155, 0.8477, 0.9647], ["Sm", 0.0528, 0.6964, 0.7508], ["O", 0.4805, 0.3239, 0.8556], ["Ta", 0.4855, 0.2321, 0.6647], ["O", 0.6402, 0.0441, 0.8177], ["O", 0.2988, 0.9254, 0.8608], ["O", 0.9625, 0.9454, 0.7456], ["O", 0.246, 0.5093, 0.863], ["Sm", 0.4777, 0.718, 0.929], ["O", 0.0847, 0.527, 0.6857], ["O", 0.2117, 0.263, 0.87], ["O", 0.7906, 0.1444, 0.9641], ["O", 0.8531, 0.83, 0.9146], ["Ta", 0.5721, 0.6932, 0.6619], ["Sm", 0.8223, 0.005, 0.929], ["O", 0.3382, 0.6667, 0.964], ["Ta", 0.2022, 0.4973, 0.6592], ["O", 0.1748, 0.3292, 0.6814], ["Ta", 0.0148, 0.8313, 0.9357], ["Ta", 0.6437, 0.2562, 0.7674], ["O", 0.2198, 0.9253, 0.7499], ["O", 0.0648, 0.8089, 0.706], ["O", 0.7355, 0.5688, 0.8451], ["O", 0.8191, 0.6446, 0.7432], ["Ta", 0.1505, 0.1619, 0.6612], ["O", 0.5134, 0.5363, 0.6329], ["Ta", 0.0698, 0.3294, 0.8759], ["Sm", 0.4334, 0.5791, 0.7764], ["O", 0.5349, 0.39, 0.6863], ["Ta", 0.6838, 0.0702, 0.6641], ["O", 0.3184, 0.707, 0.7759], ["Sm", 0.3168, 0.115, 0.8802], ["Sm", 0.9946, 0.6761, 0.6639], ["O", 0.2445, 0.1662, 0.7478], ["Ta", 0.614, 0.1246, 0.9376], ["O", 0.0007, 0.6794, 0.9128], ["O", 0.7872, 0.2597, 0.7441], ["O", 0.1094, 0.6731, 0.8414], ["O", 0.0086, 0.2008, 0.9078], ["O", 0.158, 0.8245, 0.634], ["O", 0.6682, 0.8289, 0.6305], ["O", 0.3577, 0.2101, 0.9644], ["O", 0.6356, 0.5735, 0.7898], ["O", 0.9412, 0.2379, 0.8448], ["O", 0.5029, 0.0534, 0.7687], ["Ta", 0.4615, 0.877, 0.7934], ["O", 0.0253, 0.0313, 0.6316], ["O", 0.3892, 0.3587, 0.9116], ["O", 0.9829, 0.7528, 0.7949], ["O", 0.7159, 0.4794, 0.919], ["O", 0.1702, 0.3334, 0.6305], ["O", 0.5373, 0.6206, 0.885], ["O", 0.3332, 0.7375, 0.8992], ["O", 0.9996, 0.0054, 0.9626], ["Ta", 0.9135, 0.3827, 0.7116], ["O", 0.5257, 0.573, 0.7356], ["O", 0.783, 0.2726, 0.9173], ["O", 0.8445, 0.2092, 0.688], ["O", 0.5204, 0.5046, 0.9638], ["O", 0.3306, 0.1907, 0.633], ["O", 0.5936, 0.8127, 0.7802], ["O", 0.2849, 0.1248, 0.6842], ["O", 0.9735, 0.4885, 0.962], ["O", 0.6016, 0.9658, 0.919], ["O", 0.5266, 0.0138, 0.6338], ["Sm", 0.8055, 0.798, 0.777], ["O", 0.7334, 0.3734, 0.8009], ["O", 0.8636, 0.6929, 0.9642], ["Ta", 0.2958, 0.0825, 0.7789], ["Ta", 0.5354, 0.3721, 0.9374], ["O", 0.0392, 0.4929, 0.7415], ["O", 0.6294, 0.3131, 0.6336], ["O", 0.6995, 0.672, 0.6862], ["O", 0.1595, 0.3447, 0.9653], ["Sm", 0.7906, 0.7652, 0.8692], ["Sm", 0.1822, 0.207, 0.937], ["O", 0.0331, 0.5048, 0.6333], ["O", 0.4879, 0.0083, 0.9674], ["O", 0.0243, 0.4584, 0.8961]]}, "structure_after_r2scan": {"lattice_angstrom": [[9.228, 5.328, 0.0], [-9.228, 5.328, 0.0], [0.0, 0.0, 45.933]], "sites_fractional": [["Si", 0.9952, 0.4989, 0.5979], ["Si", 0.1609, 0.83, 0.5988], ["Si", 0.002, 0.0024, 0.5962], ["Si", 0.1668, 0.332, 0.5952], ["Si", 0.3258, 0.6608, 0.5967], ["Si", 0.3341, 0.1674, 0.5956], ["Si", 0.4997, 0.5045, 0.5962], ["Si", 0.6657, 0.8348, 0.5953], ["Si", 0.5015, 0.0007, 0.5982], ["Si", 0.6622, 0.3307, 0.5973], ["Si", 0.8268, 0.6695, 0.5973], ["Si", 0.8314, 0.1646, 0.5959], ["C", 0.1632, 0.6657, 0.5834], ["C", 0.3325, 0.9984, 0.5846], ["C", 0.1679, 0.1667, 0.5821], ["C", 0.3319, 0.4993, 0.5823], ["C", 0.4959, 0.8318, 0.5842], ["C", 0.499, 0.3357, 0.5833], ["C", 0.6641, 0.6686, 0.5821], ["C", 0.8338, 0.9999, 0.5826], ["C", 0.6656, 0.1665, 0.583], ["C", 0.8284, 0.5005, 0.5842], ["C", 0.9971, 0.8332, 0.5836], ["C", 0.9987, 0.3326, 0.5836], ["Si", 0.1659, 0.6666, 0.5424], ["Si", 0.3332, 0.9991, 0.5426], ["Si", 0.167, 0.1665, 0.5414], ["Si", 0.3331, 0.4999, 0.5415], ["Si", 0.4986, 0.833, 0.5423], ["Si", 0.5, 0.334, 0.5419], ["Si", 0.6664, 0.667, 0.5415], ["Si", 0.8336, 0.9997, 0.5416], ["Si", 0.6663, 0.1666, 0.542], ["Si", 0.8323, 0.5001, 0.5426], ["Si", 0.9993, 0.8329, 0.5423], ["Si", 0.9997, 0.3334, 0.5421], ["C", 0.1667, 0.5, 0.5282], ["C", 0.3333, 0.8333, 0.5282], ["C", 0.1667, 1.0, 0.5282], ["C", 0.3333, 0.3333, 0.5282], ["C", 0.5, 0.6667, 0.5282], ["C", 0.5, 0.1667, 0.5282], ["C", 0.6667, 0.5, 0.5282], ["C", 0.8333, 0.8333, 0.5282], ["C", 0.6667, 1.0, 0.5282], ["C", 0.8333, 0.3333, 0.5282], ["C", 0.0, 0.6667, 0.5282], ["C", 0.0, 0.1667, 0.5282], ["Si", 0.1667, 0.5, 0.487], ["Si", 0.3333, 0.8333, 0.487], ["Si", 0.1667, 1.0, 0.487], ["Si", 0.3333, 0.3333, 0.487], ["Si", 0.5, 0.6667, 0.487], ["Si", 0.5, 0.1667, 0.487], ["Si", 0.6667, 0.5, 0.487], ["Si", 0.8333, 0.8333, 0.487], ["Si", 0.6667, 1.0, 0.487], ["Si", 0.8333, 0.3333, 0.487], ["Si", 0.0, 0.6667, 0.487], ["Si", 0.0, 0.1667, 0.487], ["C", 0.1667, 0.6667, 0.4732], ["C", 0.3333, 0.0, 0.4732], ["C", 0.1667, 0.1667, 0.4732], ["C", 0.3333, 0.5, 0.4732], ["C", 0.5, 0.8333, 0.4732], ["C", 0.5, 0.3333, 0.4732], ["C", 0.6667, 0.6667, 0.4732], ["C", 0.8333, 0.0, 0.4732], ["C", 0.6667, 0.1667, 0.4732], ["C", 0.8333, 0.5, 0.4732], ["C", 0.0, 0.8333, 0.4732], ["C", 0.0, 0.3333, 0.4732], ["Si", 0.1667, 0.6667, 0.4322], ["Si", 0.3333, 0.0, 0.4322], ["Si", 0.1667, 0.1667, 0.4322], ["Si", 0.3333, 0.5, 0.4322], ["Si", 0.5, 0.8333, 0.4322], ["Si", 0.5, 0.3333, 0.4322], ["Si", 0.6667, 0.6667, 0.4322], ["Si", 0.8333, 0.0, 0.4322], ["Si", 0.6667, 0.1667, 0.4322], ["Si", 0.8333, 0.5, 0.4322], ["Si", 0.0, 0.8333, 0.4322], ["Si", 0.0, 0.3333, 0.4322], ["C", 1.0, 0.5, 0.4186], ["C", 0.1667, 0.8333, 0.4186], ["C", 0.0, 0.0, 0.4186], ["C", 0.1667, 0.3333, 0.4186], ["C", 0.3333, 0.6667, 0.4186], ["C", 0.3333, 0.1667, 0.4186], ["C", 0.5, 0.5, 0.4186], ["C", 0.6667, 0.8333, 0.4186], ["C", 0.5, 1.0, 0.4186], ["C", 0.6667, 0.3333, 0.4186], ["C", 0.8333, 0.6667, 0.4186], ["C", 0.8333, 0.1667, 0.4186], ["Si", 1.0, 0.5, 0.3773], ["Si", 0.1667, 0.8333, 0.3773], ["Si", 0.0, 0.0, 0.3773], ["Si", 0.1667, 0.3333, 0.3773], ["Si", 0.3333, 0.6667, 0.3773], ["Si", 0.3333, 0.1667, 0.3773], ["Si", 0.5, 0.5, 0.3773], ["Si", 0.6667, 0.8333, 0.3773], ["Si", 0.5, 1.0, 0.3773], ["Si", 0.6667, 0.3333, 0.3773], ["Si", 0.8333, 0.6667, 0.3773], ["Si", 0.8333, 0.1667, 0.3773], ["C", 0.1667, 0.6667, 0.3636], ["C", 0.3333, 0.0, 0.3636], ["C", 0.1667, 0.1667, 0.3636], ["C", 0.3333, 0.5, 0.3636], ["C", 0.5, 0.8333, 0.3636], ["C", 0.5, 0.3333, 0.3636], ["C", 0.6667, 0.6667, 0.3636], ["C", 0.8333, 0.0, 0.3636], ["C", 0.6667, 0.1667, 0.3636], ["C", 0.8333, 0.5, 0.3636], ["C", 0.0, 0.8333, 0.3636], ["C", 0.0, 0.3333, 0.3636], ["H", 0.1667, 0.6667, 0.3403], ["H", 0.3333, 0.0, 0.3403], ["H", 0.1667, 0.1667, 0.3403], ["H", 0.3333, 0.5, 0.3403], ["H", 0.5, 0.8333, 0.3403], ["H", 0.5, 0.3333, 0.3403], ["H", 0.6667, 0.6667, 0.3403], ["H", 0.8333, 0.0, 0.3403], ["H", 0.6667, 0.1667, 0.3403], ["H", 0.8333, 0.5, 0.3403], ["H", 0.0, 0.8333, 0.3403], ["H", 0.0, 0.3333, 0.3403], ["Si", 0.9962, 0.4967, 0.9983], ["Si", 0.1656, 0.8346, 0.0003], ["Si", 0.0007, 0.0004, 0.999], ["Si", 0.1648, 0.3346, 0.9991], ["Si", 0.3336, 0.6655, 0.9989], ["Si", 0.3384, 0.1737, 0.9998], ["Si", 0.5045, 0.5016, 0.0009], ["Si", 0.6659, 0.8323, 0.9988], ["Si", 0.4951, 0.9978, 0.0026], ["Si", 0.6648, 0.3293, 0.002], ["Si", 0.8371, 0.6708, 0.9998], ["Si", 0.8243, 0.1608, 0.9995], ["C", 0.1644, 0.6645, 0.0121], ["C", 0.3305, 0.002, 0.0139], ["C", 0.1671, 0.1676, 0.0126], ["C", 0.3344, 0.4993, 0.0131], ["C", 0.4994, 0.8321, 0.0136], ["C", 0.5024, 0.3355, 0.0147], ["C", 0.669, 0.6685, 0.0134], ["C", 0.8334, 0.9992, 0.0126], ["C", 0.6641, 0.1645, 0.0151], ["C", 0.8327, 0.4999, 0.0127], ["C", 0.0007, 0.8358, 0.0141], ["C", 0.995, 0.3308, 0.0123], ["Si", 0.1659, 0.6657, 0.0541], ["Si", 0.3322, 0.0005, 0.055], ["Si", 0.1666, 0.1664, 0.0543], ["Si", 0.3336, 0.4998, 0.0544], ["Si", 0.5001, 0.8326, 0.0547], ["Si", 0.5001, 0.3336, 0.0553], ["Si", 0.6672, 0.6673, 0.0546], ["Si", 0.8334, 0.9997, 0.0543], ["Si", 0.6666, 0.1663, 0.0555], ["Si", 0.8335, 0.5002, 0.0545], ["Si", 0.0, 0.8342, 0.0548], ["Si", 0.9988, 0.3328, 0.0541], ["C", 0.1667, 0.5, 0.0684], ["C", 0.3333, 0.8333, 0.0684], ["C", 0.1667, 1.0, 0.0684], ["C", 0.3333, 0.3333, 0.0684], ["C", 0.5, 0.6667, 0.0684], ["C", 0.5, 0.1667, 0.0684], ["C", 0.6667, 0.5, 0.0684], ["C", 0.8333, 0.8333, 0.0684], ["C", 0.6667, 1.0, 0.0684], ["C", 0.8333, 0.3333, 0.0684], ["C", 0.0, 0.6667, 0.0684], ["C", 0.0, 0.1667, 0.0684], ["Si", 0.1667, 0.5, 0.1096], ["Si", 0.3333, 0.8333, 0.1096], ["Si", 0.1667, 1.0, 0.1096], ["Si", 0.3333, 0.3333, 0.1096], ["Si", 0.5, 0.6667, 0.1096], ["Si", 0.5, 0.1667, 0.1096], ["Si", 0.6667, 0.5, 0.1096], ["Si", 0.8333, 0.8333, 0.1096], ["Si", 0.6667, 1.0, 0.1096], ["Si", 0.8333, 0.3333, 0.1096], ["Si", 0.0, 0.6667, 0.1096], ["Si", 0.0, 0.1667, 0.1096], ["C", 0.1667, 0.6667, 0.1234], ["C", 0.3333, 0.0, 0.1234], ["C", 0.1667, 0.1667, 0.1234], ["C", 0.3333, 0.5, 0.1234], ["C", 0.5, 0.8333, 0.1234], ["C", 0.5, 0.3333, 0.1234], ["C", 0.6667, 0.6667, 0.1234], ["C", 0.8333, 0.0, 0.1234], ["C", 0.6667, 0.1667, 0.1234], ["C", 0.8333, 0.5, 0.1234], ["C", 0.0, 0.8333, 0.1234], ["C", 0.0, 0.3333, 0.1234], ["Si", 0.1667, 0.6667, 0.1645], ["Si", 0.3333, 0.0, 0.1645], ["Si", 0.1667, 0.1667, 0.1645], ["Si", 0.3333, 0.5, 0.1645], ["Si", 0.5, 0.8333, 0.1645], ["Si", 0.5, 0.3333, 0.1645], ["Si", 0.6667, 0.6667, 0.1645], ["Si", 0.8333, 0.0, 0.1645], ["Si", 0.6667, 0.1667, 0.1645], ["Si", 0.8333, 0.5, 0.1645], ["Si", 0.0, 0.8333, 0.1645], ["Si", 0.0, 0.3333, 0.1645], ["C", 1.0, 0.5, 0.178], ["C", 0.1667, 0.8333, 0.178], ["C", 0.0, 0.0, 0.178], ["C", 0.1667, 0.3333, 0.178], ["C", 0.3333, 0.6667, 0.178], ["C", 0.3333, 0.1667, 0.178], ["C", 0.5, 0.5, 0.178], ["C", 0.6667, 0.8333, 0.178], ["C", 0.5, 1.0, 0.178], ["C", 0.6667, 0.3333, 0.178], ["C", 0.8333, 0.6667, 0.178], ["C", 0.8333, 0.1667, 0.178], ["Si", 1.0, 0.5, 0.2193], ["Si", 0.1667, 0.8333, 0.2193], ["Si", 0.0, 0.0, 0.2193], ["Si", 0.1667, 0.3333, 0.2193], ["Si", 0.3333, 0.6667, 0.2193], ["Si", 0.3333, 0.1667, 0.2193], ["Si", 0.5, 0.5, 0.2193], ["Si", 0.6667, 0.8333, 0.2193], ["Si", 0.5, 1.0, 0.2193], ["Si", 0.6667, 0.3333, 0.2193], ["Si", 0.8333, 0.6667, 0.2193], ["Si", 0.8333, 0.1667, 0.2193], ["C", 0.1667, 0.6667, 0.233], ["C", 0.3333, 0.0, 0.233], ["C", 0.1667, 0.1667, 0.233], ["C", 0.3333, 0.5, 0.233], ["C", 0.5, 0.8333, 0.233], ["C", 0.5, 0.3333, 0.233], ["C", 0.6667, 0.6667, 0.233], ["C", 0.8333, 0.0, 0.233], ["C", 0.6667, 0.1667, 0.233], ["C", 0.8333, 0.5, 0.233], ["C", 0.0, 0.8333, 0.233], ["C", 0.0, 0.3333, 0.233], ["H", 0.1667, 0.6667, 0.2563], ["H", 0.3333, 0.0, 0.2563], ["H", 0.1667, 0.1667, 0.2563], ["H", 0.3333, 0.5, 0.2563], ["H", 0.5, 0.8333, 0.2563], ["H", 0.5, 0.3333, 0.2563], ["H", 0.6667, 0.6667, 0.2563], ["H", 0.8333, 0.0, 0.2563], ["H", 0.6667, 0.1667, 0.2563], ["H", 0.8333, 0.5, 0.2563], ["H", 0.0, 0.8333, 0.2563], ["H", 0.0, 0.3333, 0.2563], ["O", 0.4511, 0.5978, 0.6798], ["Ta", 0.3274, 0.7171, 0.8579], ["Ta", 0.4211, 0.4298, 0.8623], ["O", 0.6531, 0.3105, 0.9657], ["O", 0.7536, 0.9432, 0.8698], ["O", 0.3066, 0.6278, 0.6322], ["O", 0.3225, 0.8733, 0.8021], ["O", 0.0512, 0.0064, 0.6892], ["Ta", 0.806, 0.0224, 0.8337], ["O", 0.4929, 0.1805, 0.9173], ["O", 0.064, 0.8686, 0.8557], ["O", 0.1557, 0.987, 0.915], ["O", 0.8074, 0.6779, 0.6332], ["O", 0.201, 0.0156, 0.8069], ["Ta", 0.6316, 0.4022, 0.8184], ["Ta", 0.9113, 0.4642, 0.923], ["O", 0.4407, 0.4432, 0.8214], ["Ta", 0.1499, 0.9595, 0.7199], ["O", 0.8579, 0.4347, 0.7021], ["O", 0.6336, 0.3053, 0.7443], ["O", 0.8199, 0.1451, 0.6313], ["Ta", 0.6827, 0.4751, 0.7188], ["O", 0.8517, 0.8895, 0.8195], ["O", 0.6015, 0.0961, 0.6839], ["Ta", 0.1382, 0.8136, 0.8242], ["O", 0.4744, 0.7646, 0.829], ["O", 0.6664, 0.8273, 0.9632], ["O", 0.4987, 0.2076, 0.7952], ["O", 0.6804, 0.8575, 0.6827], ["O", 0.156, 0.8397, 0.9648], ["Sm", 0.0821, 0.647, 0.7494], ["O", 0.4946, 0.2963, 0.8562], ["Ta", 0.5037, 0.1763, 0.6622], ["O", 0.6765, 0.034, 0.8078], ["O", 0.3342, 0.8987, 0.8577], ["O", 0.9981, 0.9146, 0.7442], ["O", 0.2635, 0.4869, 0.8587], ["Sm", 0.4859, 0.6782, 0.9311], ["O", 0.1146, 0.471, 0.6828], ["O", 0.228, 0.2503, 0.8744], ["O", 0.7857, 0.1368, 0.9641], ["O", 0.8535, 0.8154, 0.9136], ["Ta", 0.6374, 0.6809, 0.6608], ["Sm", 0.8236, 0.9981, 0.9277], ["O", 0.3401, 0.6624, 0.9639], ["Ta", 0.2659, 0.4824, 0.6613], ["O", 0.2407, 0.3046, 0.6811], ["Ta", 0.0132, 0.818, 0.9364], ["Ta", 0.6825, 0.2074, 0.7706], ["O", 0.2467, 0.885, 0.7488], ["O", 0.0931, 0.7688, 0.7058], ["O", 0.7595, 0.5375, 0.844], ["O", 0.8436, 0.6001, 0.7426], ["Ta", 0.1742, 0.1308, 0.6605], ["O", 0.5074, 0.5271, 0.632], ["Ta", 0.0815, 0.3195, 0.8732], ["Sm", 0.4365, 0.5211, 0.7731], ["O", 0.5652, 0.3293, 0.6877], ["Ta", 0.7115, 0.029, 0.6633], ["O", 0.333, 0.667, 0.7724], ["Sm", 0.3041, 0.0694, 0.8763], ["Sm", 0.9761, 0.6508, 0.6628], ["O", 0.2846, 0.1318, 0.7465], ["Ta", 0.6125, 0.1149, 0.9375], ["O", 0.0065, 0.6695, 0.9128], ["O", 0.825, 0.2174, 0.7457], ["O", 0.1421, 0.645, 0.8398], ["O", 0.0084, 0.1907, 0.9044], ["O", 0.1437, 0.8209, 0.6338], ["O", 0.6676, 0.8401, 0.6316], ["O", 0.3639, 0.2095, 0.9643], ["O", 0.6515, 0.5291, 0.7889], ["O", 0.9637, 0.2157, 0.8413], ["O", 0.5179, 0.0093, 0.7648], ["Ta", 0.4824, 0.8359, 0.789], ["O", 0.0248, 0.0267, 0.6317], ["O", 0.4189, 0.3996, 0.9129], ["O", 0.0059, 0.7183, 0.7946], ["O", 0.7282, 0.473, 0.9186], ["O", 0.1811, 0.3251, 0.6312], ["O", 0.5625, 0.6083, 0.8761], ["O", 0.3544, 0.7049, 0.8965], ["O", 0.0033, 0.999, 0.962], ["Ta", 0.9492, 0.3329, 0.7107], ["O", 0.5472, 0.5147, 0.7336], ["O", 0.7865, 0.2617, 0.9169], ["O", 0.8757, 0.1566, 0.687], ["O", 0.5288, 0.5033, 0.9645], ["O", 0.3398, 0.17, 0.6324], ["O", 0.6082, 0.7667, 0.7765], ["O", 0.3078, 0.0745, 0.6816], ["O", 0.9769, 0.4824, 0.9614], ["O", 0.5968, 0.9568, 0.9184], ["O", 0.5194, 0.0125, 0.6345], ["Sm", 0.8261, 0.7608, 0.7741], ["O", 0.7661, 0.3441, 0.802], ["O", 0.8616, 0.6882, 0.9645], ["Ta", 0.3336, 0.0455, 0.777], ["Ta", 0.547, 0.37, 0.9373], ["O", 0.0843, 0.4405, 0.7391], ["O", 0.6352, 0.3067, 0.6328], ["O", 0.7403, 0.6218, 0.6864], ["O", 0.1588, 0.3344, 0.9641], ["Sm", 0.8137, 0.7476, 0.8665], ["Sm", 0.1956, 0.2068, 0.9331], ["O", 0.9846, 0.4965, 0.6327], ["O", 0.4868, 0.0048, 0.9674], ["O", 0.0311, 0.4452, 0.8931]]}, "definitions": "The barrier for holes is the channel's valence edge less the insulator's, and that for electrons is the insulator's conduction edge less the channel's. By our own rule, the glass's valence edge passes over one filled level for every 20 anions, which in oxides usually puts it 0.2 to 0.7 eV under the highest, and with nitrogen can put it further. Its conduction edge passes over up to as many empty levels that are spread over fewer than ten atoms.", "run_times": ["r²SCAN and HSE06 on the channel's crystal in our DFT code (8 atoms): 8 s on 16 vCPUs (Intel Xeon).", "melt, quench and vibrations of the glass with PET-MAD, 6 runs (96 atoms): 1,750 to 2,171 s each on 4 vCPUs (AMD EPYC).", "r²SCAN relaxation of the glass in our DFT code, 6 runs (96 atoms): 201 to 700 s each on 16 vCPUs (AMD EPYC, Intel Xeon).", "levels of the glass in our DFT code, once with HSE06 and twice with dielectric-dependent PBE0, 6 runs (96 atoms): 224 to 387 s each on 16 vCPUs (AMD EPYC).", "melt and quench of the insulator on the channel with PET-MAD, 10 runs (276 atoms): 1,182 to 1,831 s each on 16 vCPUs (AMD EPYC).", "r²SCAN relaxation of the stack in our DFT code, 10 runs (372 atoms): 240 to 470 s each on 16 vCPUs (AMD EPYC, Intel Xeon)."]}